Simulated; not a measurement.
{"formula": "TlScSnS3", "space_group": "Cmcm", "property": "refractive index and optical absorption", "method": {"name": "r²SCAN+rVV10 by independent particles, moved to HSE06's gap, without excitons, local fields, phonons or spin–orbit coupling", "program": "dft", "known_error": "In our tests on 54 crystals with direct gaps over 1.2 eV, it missed the refractive index measured below the gap by 3% on average, while Abbe numbers were about a quarter too high, and absorption near the edge was often only half the measured."}, "notes": ["Local fields would lower the index and the absorption most for light polarised perpendicular to its layers. In our tests on four layered semiconductors, that index less the one within the layers was 0.2 to 0.6 too high, so a large birefringence may be half the real one, and a small one many times too small or of the wrong sign. If p, d or f levels of Tl form a band edge, spin–orbit coupling mixes them, which can brighten a weak or forbidden transition, though not one that parity forbids, and can shrink the spread between polarisations.", "The onsets share the error of HSE06's gap. In our tests on 56 compounds of Tl, Pb or Bi, HSE06 without spin–orbit coupling missed the measured gap by 0.5 eV on average, and was usually too wide.", "Coordinates of k are in the reciprocal axes of the conventional cell.", "The remaining notes are on the crystal's structure and ground state.", "Without spin–orbit coupling, a narrow gap in r²SCAN+rVV10 of a compound of Sb, Te, Hg or Tl can be too wide as well as too narrow.", "With spin–orbit coupling a gap in r²SCAN+rVV10 is usually too narrow, so it needn't be nearer the real one than the gap without."], "caution": "Some of these results are doubtful; see the notes after them.", "structure": {"cell": {"a": 3.727, "b": 16.279, "c": 10.535}, "sites": [["Tl", "4c", 0, 0.3054, 0.25], ["Sc", "4a", 0, 0, 0], ["Sn", "4c", 0, 0.6273, 0.25], ["S", "4c", 0, 0.0173, 0.25], ["S", "8f", 0, 0.3923, 0.0096]], "relaxed_in": "r²SCAN+rVV10", "starting_structure": "a calculated one from the Open Quantum Materials Database"}, "values": {"refractive_index_at_long_wavelengths": 2.97, "electronic_permittivity": 8.82, "refractive_index_at_589_nm": 3.21, "refractive_index_at_589_nm_by_polarisation": {"along a": 3.24, "along b": 3.23, "along c": 3.25}, "birefringence_at_long_wavelengths": 0.139, "birefringence_at_589_nm": 0.019, "abbe_number": null, "onset_of_direct_absorption_at_1_per_μm_eV": 1.66, "onset_above_band_gap_eV": 0.82, "onset_of_direct_absorption_at_10_per_μm_eV": 1.91, "direct_absorption_at_589_nm_per_μm": 25, "efficiency_of_an_ideal_solar_cell_0.5_μm_thick_by_direct_absorption_percent": 11.6}, "ground_state": {"method": "r²SCAN+rVV10", "program": "dft", "energy_above_hull_meV_per_atom": 123, "magnetic_order": "none"}, "notes_on_the_results": {"notes": ["Every transition is moved up by 0.30 eV, which makes the least direct gap 1.66 eV, as in HSE06. The band gap in HSE06 is 0.84 eV, and without phonons nothing is absorbed between the two.", "The transition across r²SCAN+rVV10's least direct gap, at a point near k = (0.44, 0.33, 0), is weak: its Kane energy 2|p|²/m is 0.45 eV, as a mean over polarisations (0.06 along a, 1.3 along b and 0.00 along c). The first transition at that point whose mean Kane energy is 1 eV or more lies 1.05 eV higher.", "Some polarisation reaches 1 per μm at 1.66 eV, and at 1.89 eV all of them do, a spread of 0.23 eV. By axis, it is first reached at 1.76 eV along a, 1.66 eV along b and 1.89 eV along c.", "Up to 9 eV, the mean ε₂, smoothed by 0.1 eV, has peaks of 7.0 at 2.1 eV, 7.9 at 2.8 eV and 12 at 5.1 eV.", "Light of 589 nm lies above the direct gap, so the index there is the real part of a complex one, which we haven't tested and which can change fast with the wavelength. The mean index doesn't rise from 656 nm to 486, where it is 3.85 and 3.33, so it has no Abbe number.", "Sunlight (AM1.5G) offers 52.5 mA/cm² above the band gap of 0.84 eV, of which a film 500 nm thick on a mirror, with no reflection at its front, absorbs 23.6 by direct transitions. With only the radiative loss of a perfect absorber with that gap, a film's efficiency would be 11.6%. With so indirect a gap a real film also absorbs with a phonon's help, as silicon does, and could be far more efficient.", "Spin–orbit coupling, which is left out, narrows the least direct gap by 0.07 eV, and may move the onsets by as much."]}, "run_times": {"this_property": ["HSE06 single point with band energies (12 atoms, 81 k-points, bands at 7 k-points): 17 s on 16 vCPUs (AMD EPYC).", "r²SCAN+rVV10 single point with independent-particle optics (12 atoms, 120 k-points, 60-point k-mesh for the optics, 124 bands, k·p interpolation between the k-points): 33 s on 4 vCPUs (AMD EPYC).", "r²SCAN+rVV10 single point with independent-particle optics (12 atoms, 120 k-points, 1 k-point for the optics, 29 empty bands): 17 s on 4 vCPUs (AMD EPYC).", "Together these used 7.9 vCPU-minutes."]}}